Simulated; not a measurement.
{"material": "amorphous SiO₂/largely crystalline HfO₂ with an oxide layer of 75% W and 25% Pb", "family": "dipole layers between amorphous silica and largely crystalline hafnia", "design": {"dopant": "Pb", "codopant": "W", "share": 75}, "added_cations_1e14_per_cm2": {"Pb": 1.81, "W": 5.44}, "method": "Learned potentials made this structure. NEP89 quenched the two films, and PET-MAD relaxed them, and then, with every mass set to 25 u, melted the middle of the stack at 5000 K, held it at 3200 K for 4.5 ps, cooled it to 1400 K in 9 ps and then to 100 K, and relaxed it. r²SCAN at 500 eV (PAW, Γ point, dipole correction) then relaxed it for up to 12 steps, towards 0.12 eV/Å. Atoms tagged 0 stayed where the potentials put them, and those tagged 2 moved as one body. The undoped stacks' and crystalline oxides' values were calculated beforehand in the DFT code, with the same PAW files. A threshold shift is the vacuum step of a blank, which is the same stack with a layer of HfO₂, less this stack's.", "check_against_measurements": "This method missed its check: for six elements, differences between mean shifts were 0.32 V off, where 0.25 was allowed and predicting no change gives 0.44. That supports a large change's direction, and not its size. The other quantities are unchecked. No measured shift was compared for Pb. No measured shift was compared for W.", "limits": "There is no silicon channel, gate metal or fixed charge, and the layer was put at the interface by hand. The potentials have no explicit long-range electrostatics. PET-MAD's energies favour large dipoles more than r²SCAN's do, so it probably exaggerates differences between layers. The slab's free faces can set its gap. The melt's height is fixed by an assumed volume for each oxide, which the added thickness mostly repeats.", "note": "This is one small glass. Its step scatters from glass to glass by 0.6 to 1.2 V, depending on the layer, so only the mean of many is a prediction. A state's shares are as the DFT code divides it among the atoms, and another division would give other shares.", "zero_of_the_shifts": "The blank only adds HfO₂ to HfO₂, which should shift nothing, yet its vacuum step lies 0.26 ± 0.05 V from that of the stack with no layer, for an unknown cause. So the zero of these shifts is unsure by about that much, and those from the blank were mostly more negative than the measured ones.", "threshold_shift_of_all_cells_V": {"mean": -0.523, "standard_error": 0.065, "cells": 128, "mean_from_the_stack_with_no_layer": -0.258}, "r2SCAN": {"vacuum_step_hafnia_less_silica_eV": -0.753, "slab_gap_eV": 2.735, "highest_filled_state_shares": {"O": 0.95, "Si": 0.0, "Hf": 0.05, "W": 0.0, "Pb": 0.0}, "lowest_empty_state_shares": {"O": 0.37, "Si": 0.0, "Hf": 0.02, "W": 0.61, "Pb": 0.0}, "threshold_shift_V": 0.005, "largest_force_left_eV_per_angstrom": 0.235, "dopants": {"Pb": {"effective_coordination_number": 3.63, "oxygen_bond_angstrom": 2.38, "share_of_its_oxygens_on_Si": 0.5, "share_of_its_oxygens_on_Hf": 0.12}, "W": {"effective_coordination_number": 4.11, "oxygen_bond_angstrom": 1.807, "share_of_its_oxygens_on_Si": 0.08, "share_of_its_oxygens_on_Hf": 0.5}}, "Si_O_Si_bridges": 46, "oxygens_on_one_Si": 4, "O_O_bonds": 0}, "structure_from_the_learned_potentials": {"cell_angstrom": [10.5, 10.5, 30.0], "elements": "O Si Si O Si Si O O O O O O O O Si Si O Si O O Si O Si O O O O O O O O O Si Si Si Si O Si O O O O O O O O O Si Si Si O O Si O Si Si Si O O Si O Si O O O O O O O O Si O O O O Hf O Hf Hf O O Hf O O Hf O O O O O O O O O Hf O O O O Hf Hf O Hf Hf Hf O O Hf O Hf O O Hf Hf Hf O Hf O Hf Hf O Hf O O O O O O O O O O O O Hf O O Hf O O Hf Hf O O O W Pb O O O O W W O O O W W O O O O O O O O O O O W Pb O", "tags": "0011110101001001111010101000011110000011100111111000010001011110000010012121122121112112222211121212122112222122222112121111111221211112222112121111111111111111111111111111", "positions_angstrom": [[3.792, 8.636, 7.436], [7.759, 6.128, 5.703], [9.8, 1.29, 9.272], [7.53, 9.566, 17.125], [0.166, 8.754, 8.804], [2.309, 9.605, 10.877], [2.529, 9.743, 5.507], [3.792, 4.998, 9.578], [0.84, 8.974, 7.31], [9.724, 7.442, 8.729], [9.82, 1.981, 7.838], [0.315, 0.647, 5.818], [1.224, 8.664, 10.088], [5.934, 2.507, 5.412], [5.158, 8.145, 8.177], [7.1, 9.265, 12.733], [7.104, 2.997, 11.678], [3.26, 0.908, 8.79], [8.042, 8.747, 13.871], [5.305, 6.587, 7.795], [1.762, 2.005, 10.876], [7.894, 6.068, 7.314], [5.926, 7.182, 10.997], [7.062, 10.428, 5.366], [6.166, 3.296, 9.336], [6.581, 5.103, 5.254], [7.075, 1.338, 7.564], [5.059, 8.904, 5.129], [7.426, 7.683, 5.294], [5.243, 8.037, 9.79], [3.004, 8.843, 12.116], [9.228, 0.574, 15.564], [6.116, 3.961, 10.805], [0.003, 4.905, 5.841], [1.467, 10.311, 6.591], [2.9, 5.617, 5.636], [6.392, 8.9, 7.434], [5.436, 4.038, 5.72], [6.1, 0.931, 10.185], [4.888, 7.05, 12.22], [8.48, 1.57, 10.096], [0.161, 3.307, 5.688], [8.515, 2.015, 5.515], [6.41, 5.611, 10.707], [1.77, 0.517, 11.527], [0.358, 2.132, 10.158], [2.936, 2.136, 9.771], [7.316, 1.422, 11.167], [6.05, 1.752, 8.768], [7.073, 1.446, 5.946], [10.377, 5.223, 7.44], [4.625, 1.343, 8.144], [3.629, 8.592, 5.8], [8.928, 5.112, 9.67], [6.535, 8.962, 5.795], [9.963, 1.967, 6.218], [4.356, 5.309, 8.059], [2.197, 3.376, 11.648], [9.2, 5.596, 5.12], [3.343, 4.448, 11.059], [3.344, 10.073, 9.705], [4.264, 8.342, 13.001], [9.935, 10.179, 9.138], [1.372, 5.433, 5.168], [4.016, 4.548, 5.049], [2.956, 5.472, 7.261], [5.168, 4.098, 7.335], [2.117, 0.875, 7.665], [6.661, 1.516, 16.143], [3.246, 7.139, 5.228], [9.157, 5.873, 8.293], [7.545, 0.273, 12.254], [4.284, 7.514, 24.951], [7.831, 3.871, 21.283], [0.786, 10.328, 24.907], [6.181, 5.149, 20.782], [0.853, 0.7, 17.361], [0.786, 3.709, 23.417], [4.286, 8.96, 23.43], [8.6, 1.524, 17.972], [6.038, 5.124, 22.935], [4.25, 8.174, 19.458], [2.433, 6.925, 17.384], [5.778, 6.945, 19.948], [4.285, 3.708, 23.419], [4.067, 1.136, 20.814], [9.233, 9.358, 19.311], [6.038, 10.374, 22.945], [0.785, 5.074, 24.892], [7.783, 10.328, 24.906], [7.788, 5.075, 24.892], [2.536, 5.122, 22.936], [7.83, 1.217, 20.776], [2.58, 4.338, 18.805], [2.55, 4.969, 20.657], [7.783, 2.27, 24.948], [2.505, 2.916, 16.313], [7.783, 7.515, 24.95], [6.317, 4.096, 19.173], [6.035, 6.37, 24.522], [1.211, 7.766, 18.667], [4.284, 2.268, 24.95], [0.786, 8.962, 23.432], [9.497, 10.217, 17.477], [2.307, 4.928, 16.991], [2.536, 2.594, 23.134], [9.536, 7.847, 23.14], [7.785, 8.961, 23.43], [9.534, 10.374, 22.95], [5.839, 0.285, 20.854], [6.035, 7.847, 23.139], [2.535, 10.375, 22.947], [9.535, 6.369, 24.522], [9.534, 1.127, 24.531], [2.535, 6.37, 24.522], [2.948, 6.836, 20.106], [9.579, 0.031, 20.922], [0.785, 2.27, 24.946], [7.6, 7.982, 19.697], [6.035, 1.123, 24.528], [10.251, 2.932, 15.762], [9.626, 5.152, 20.741], [9.156, 4.23, 19.014], [4.334, 4.29, 21.261], [0.809, 4.096, 21.299], [4.367, 9.148, 21.252], [6.035, 1.456, 18.933], [9.534, 2.595, 23.136], [4.289, 10.326, 24.903], [8.019, 3.931, 16.626], [4.286, 5.074, 24.892], [0.745, 9.24, 21.362], [8.016, 6.421, 20.857], [7.722, 9.154, 21.343], [7.754, 2.779, 19.396], [9.536, 5.122, 22.934], [6.034, 2.595, 23.135], [7.784, 3.709, 23.417], [2.536, 7.848, 23.14], [2.485, 9.323, 19.192], [2.319, 0.094, 20.823], [2.535, 1.125, 24.529], [0.047, 8.51, 17.226], [0.785, 7.514, 24.951], [8.071, 2.673, 14.102], [1.261, 5.394, 13.086], [8.776, 5.674, 11.774], [10.474, 4.26, 12.715], [0.662, 1.137, 20.469], [0.372, 6.902, 12.888], [4.726, 3.864, 11.633], [8.376, 2.222, 15.703], [9.021, 5.429, 17.087], [4.971, 7.759, 17.491], [6.252, 6.829, 15.24], [1.728, 5.237, 14.775], [4.701, 6.995, 15.904], [6.22, 0.31, 17.502], [4.169, 5.303, 16.125], [1.531, 0.871, 14.557], [0.294, 6.502, 19.899], [8.249, 6.701, 18.094], [5.491, 9.4, 13.092], [6.044, 9.479, 19.252], [9.084, 6.245, 15.526], [7.175, 8.108, 11.492], [0.299, 5.312, 17.288], [4.672, 10.344, 16.958], [3.768, 7.884, 14.491], [1.172, 1.786, 15.964], [10.009, 8.346, 14.697], [2.678, 5.7, 11.878]]}, "structure_after_r2SCAN": {"cell_angstrom": [10.5, 10.5, 30.0], "elements": "O Si Si O Si Si O O O O O O O O Si Si O Si O O Si O Si O O O O O O O O O Si Si Si Si O Si O O O O O O O O O Si Si Si O O Si O Si Si Si O O Si O Si O O O O O O O O Si O O O O Hf O Hf Hf O O Hf O O Hf O O O O O O O O O Hf O O O O Hf Hf O Hf Hf Hf O O Hf O Hf O O Hf Hf Hf O Hf O Hf Hf O Hf O O O O O O O O O O O O Hf O O Hf O O Hf Hf O O O W Pb O O O O W W O O O W W O O O O O O O O O O O W Pb O", "tags": "0011110101001001111010101000011110000011100111111000010001011110000010012121122121112112222211121212122112222122222112121111111221211112222112121111111111111111111111111111", "positions_angstrom": [[3.792, 8.636, 7.436], [7.759, 6.128, 5.703], [9.773, 1.289, 9.266], [7.465, 10.484, 16.904], [0.144, 8.766, 8.798], [2.316, 9.636, 10.85], [2.529, 9.743, 5.507], [3.796, 5.029, 9.584], [0.84, 8.974, 7.31], [9.721, 7.447, 8.714], [9.82, 1.981, 7.838], [0.315, 0.647, 5.818], [1.212, 8.716, 10.071], [5.934, 2.507, 5.412], [5.158, 8.145, 8.177], [7.182, 9.332, 12.696], [7.059, 2.973, 11.713], [3.261, 0.91, 8.782], [8.105, 8.94, 13.896], [5.305, 6.587, 7.795], [1.764, 2.029, 10.869], [7.894, 6.068, 7.314], [5.968, 7.203, 11.033], [7.062, 10.428, 5.366], [6.125, 3.297, 9.375], [6.581, 5.103, 5.254], [7.075, 1.338, 7.564], [5.059, 8.904, 5.129], [7.426, 7.683, 5.294], [5.302, 8.037, 9.796], [3.039, 8.858, 12.058], [9.231, 1.68, 15.426], [6.081, 3.965, 10.851], [0.003, 4.905, 5.841], [1.467, 10.311, 6.591], [2.9, 5.617, 5.636], [6.392, 8.9, 7.434], [5.436, 4.038, 5.72], [6.1, 0.909, 10.171], [4.943, 7.136, 12.276], [8.432, 1.677, 10.012], [0.161, 3.307, 5.688], [8.515, 2.015, 5.515], [6.411, 5.615, 10.772], [1.821, 0.542, 11.536], [0.339, 2.072, 10.18], [2.922, 2.132, 9.747], [7.318, 1.444, 11.122], [6.046, 1.76, 8.771], [7.073, 1.446, 5.946], [10.377, 5.223, 7.44], [4.625, 1.343, 8.144], [3.629, 8.592, 5.8], [8.915, 5.132, 9.675], [6.535, 8.962, 5.795], [9.963, 1.967, 6.218], [4.356, 5.309, 8.059], [2.138, 3.449, 11.544], [9.2, 5.596, 5.12], [3.308, 4.496, 11.065], [3.361, 10.072, 9.68], [4.33, 8.486, 12.96], [9.87, 10.175, 9.126], [1.372, 5.433, 5.168], [4.016, 4.548, 5.049], [2.956, 5.472, 7.261], [5.168, 4.098, 7.335], [2.117, 0.875, 7.665], [6.565, 2.433, 15.996], [3.246, 7.139, 5.228], [9.157, 5.873, 8.293], [7.678, 0.298, 12.163], [4.238, 8.485, 24.837], [7.8, 4.817, 21.149], [0.74, 11.3, 24.792], [6.146, 6.102, 20.683], [0.79, 1.473, 17.101], [0.74, 4.68, 23.302], [4.24, 9.931, 23.315], [8.51, 2.379, 17.846], [5.992, 6.095, 22.821], [4.213, 9.098, 19.326], [2.531, 7.714, 17.137], [5.754, 7.915, 19.899], [4.239, 4.679, 23.305], [4.004, 2.046, 20.668], [9.164, 10.31, 19.149], [5.992, 11.345, 22.831], [0.739, 6.045, 24.778], [7.737, 11.299, 24.792], [7.742, 6.046, 24.778], [2.49, 6.094, 22.822], [7.78, 2.163, 20.631], [2.461, 5.113, 18.786], [2.503, 5.886, 20.578], [7.737, 3.241, 24.833], [2.293, 3.719, 16.178], [7.737, 8.486, 24.836], [6.266, 5.052, 19.075], [5.989, 7.341, 24.408], [1.211, 8.494, 18.409], [4.238, 3.239, 24.836], [0.74, 9.933, 23.318], [9.424, 11.064, 17.282], [2.259, 5.658, 16.969], [2.49, 3.565, 23.02], [9.49, 8.818, 23.026], [7.74, 9.932, 23.316], [9.488, 11.345, 22.836], [5.782, 1.233, 20.733], [5.989, 8.818, 23.025], [2.489, 11.346, 22.833], [9.489, 7.34, 24.408], [9.488, 2.098, 24.417], [2.489, 7.341, 24.408], [2.947, 7.683, 19.859], [9.542, 0.968, 20.786], [0.74, 3.242, 24.832], [7.567, 8.925, 19.602], [5.989, 2.094, 24.414], [10.09, 4.018, 15.936], [9.606, 6.086, 20.664], [9.193, 5.114, 18.908], [4.297, 5.24, 21.158], [0.757, 5.011, 21.207], [4.315, 10.082, 21.112], [5.965, 2.403, 18.784], [9.488, 3.566, 23.022], [4.244, 11.297, 24.789], [7.833, 4.804, 16.754], [4.24, 6.045, 24.778], [0.682, 10.202, 21.26], [8.0, 7.358, 20.716], [7.682, 10.096, 21.215], [7.685, 3.711, 19.248], [9.49, 6.094, 22.82], [5.988, 3.566, 23.021], [7.738, 4.68, 23.303], [2.49, 8.82, 23.025], [2.392, 10.134, 19.037], [2.261, 0.968, 20.657], [2.489, 2.096, 24.415], [-0.029, 9.339, 17.052], [0.74, 8.486, 24.836], [7.993, 3.898, 14.12], [1.301, 5.907, 13.086], [8.793, 5.663, 11.819], [10.69, 4.581, 12.94], [0.627, 2.031, 20.258], [0.269, 7.258, 12.607], [4.681, 3.897, 11.657], [8.233, 3.245, 15.679], [9.045, 6.234, 17.116], [5.011, 8.59, 17.436], [6.235, 7.329, 15.363], [1.749, 6.088, 14.781], [4.684, 7.559, 16.016], [6.162, 1.203, 17.39], [4.223, 5.861, 16.381], [1.239, 1.985, 14.248], [0.304, 7.435, 19.86], [8.249, 7.578, 17.958], [5.566, 9.532, 12.961], [6.024, 10.43, 19.109], [9.16, 6.806, 15.445], [7.252, 8.089, 11.534], [0.347, 6.431, 17.378], [4.616, 11.211, 16.872], [3.794, 8.238, 14.471], [0.898, 2.685, 15.776], [10.136, 8.738, 14.602], [2.706, 5.798, 11.864]]}, "run_times": ["melt and quench of 2 cells with the learned potential PET-MAD, 64 runs (172 atoms): 2,232 to 5,396 s each on 4 vCPUs (AMD EPYC, Intel Xeon).", "r²SCAN relaxation, 128 runs (172 atoms): 120 to 1,000 s each on 16 vCPUs (AMD EPYC, Intel Xeon).", "HSE06 single point, 4 runs (172 atoms): 479 to 562 s each on 16 vCPUs (AMD EPYC)."]}